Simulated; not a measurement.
{"formula": "Ti2MnPd9", "space_group": "P4/mmm", "property": "orbital make-up of the electronic states", "method": {"name": "r²SCAN, with Löwdin's projections of the states", "program": "our DFT code", "known_error": "In our tests on 61 crystals, our DFT code and VASP agreed within 0.05 eV on a centre and 1 point on a share nine times in ten, but another choice of orbitals often changes a share by 10 to 60% of itself, and typically moves a centre by 0.1 eV, or by 0.3 for an early metal's d and 0.7 for a metal's p."}, "notes": ["Our DFT code projects the states on free atoms' orbitals, made orthogonal by Löwdin's method, and our own script averages over energy, so counts and shares are approximate.", "A shell's centre is the mean energy of the middle 80% of its filled states, over all its element's atoms, and its marks are the means around their 10% and 90% points. Its count includes its share of the bonds, so a formally empty shell has one too.", "Energies are from the Fermi level, and states are counted down to −12 eV, or −17 for Ti 3d. A shell may have gaps between its marks, so its centre is a mean and needn't be a level. Weight in a distant band can pull a mark far out, and the centre too.", "Densities of states are of both spins, and are converged to about 5%, except beside narrow peaks and in dips. Those at the Fermi level are averaged over about 0.1 eV, so beside a steep edge they take in its tail.", "The rest of the states lies in shells that aren't named, such as most elements' outer s, or in no orbital, as between the atoms. Most metals' empty p shells aren't projected on, so their neighbours' counts and shares take in part of that weight.", "The remaining notes are on the crystal's structure and ground state.", "r²SCAN can give a metal moments that are too large, or that the real one lacks, and can choose the wrong order."], "values": {"filled_shells": {"Ti 3d": {"electrons_per_atom": 2.6, "centre_eV": -2.54, "lower_mark_eV": -4.9, "upper_mark_eV": -0.4}, "Mn 3d": {"electrons_per_atom": 5.4, "centre_eV": -2.97, "lower_mark_eV": -4.7, "upper_mark_eV": -1.2}, "Pd 4d": {"electrons_per_atom": 9.3, "centre_eV": -2.98, "lower_mark_eV": -4.9, "upper_mark_eV": -1.0}}, "states_at_the_fermi_level_per_eV_per_atom": 0.42, "mean_states_per_eV_per_atom_in_ranges_from_the_fermi_level": {"−1.5 to 0 eV": 1.04, "−0.3 to 0 eV": 0.71, "0 to 0.3 eV": 0.27, "0 to 1.5 eV": 0.76}, "shares_at_the_fermi_level_percent": {"Pd 4d": 61, "Ti 3d": 16, "Mn 3d": 3, "the rest": 20}, "states_at_the_fermi_level_per_eV_per_atom_of_its_element": {"Ti 3d": 0.41, "Mn 3d": 0.16, "Pd 4d": 0.34}}, "structure": {"cell": {"a": 3.896, "c": 11.707}, "sites": [["Ti", "2g", 0, 0, 0.3291], ["Mn", "1a", 0, 0, 0], ["Pd", "1c", 0.5, 0.5, 0], ["Pd", "2e", 0, 0.5, 0.5], ["Pd", "2h", 0.5, 0.5, 0.3358], ["Pd", "4i", 0, 0.5, 0.1712]], "relaxed_in": "r²SCAN", "starting_structure": "a calculated one from the Alexandria database"}, "ground_state": {"method": "r²SCAN", "program": "our DFT code", "energy_above_hull_meV_per_atom": 0, "magnetic_order": "ferromagnetic"}, "notes_on_the_results": {"notes": ["Within 1.5 eV of the Fermi level the density of states, per eV and atom and averaged over about 0.1 eV, is highest (1.91) at +1.15 eV. Within 1.5 eV of the Fermi level it is lowest (0.11) at +0.60 eV."]}, "run_times": {"this_property": ["Our DFT code, r²SCAN single point with density of states, 2 runs (12 atoms, 1,734-point k-mesh for the density of states, spin-polarised): 43 s (243 k-points) and 88 s (980 k-points) on 16 vCPUs (AMD EPYC)."]}}